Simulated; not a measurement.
{"fragment": "Ti(CH3CH(CH3)O)(CH3C(CH3)O)", "formula": "TiC6H13O2", "face": "C54-TiSi₂(111)", "about": "Part of a network of reactions for the thermal atomic layer deposition of TiSi2 on itself. The slab was cut from the crystal at rev-vdW-DF2's lattice (a = 4.805, b = 8.267, c = 8.541 Å), and is 6.9 Å thick, with its lowest 42% of atoms held and Si outermost. In rev-vdW-DF2 it had the lowest surface energy of 26 endings of 9 low-index faces that aren't polar, each in its smallest cell, at chemical potentials midway between those of the film's equilibria with its two neighbouring solids. In rev-vdW-DF2's tests of this slab with Cl, CO and an adatom, a finer k-mesh than the energies' moved an energy of adsorption by up to 0.01 eV (1.1%), a wider cell (where the site was the same) by 0.006 eV (0.5%), and more held layers by 0.04 eV (3.5%), where the percentages are of those energies' mean size. The film is taken to be this form of the crystal, though it may grow in another, or be amorphous.", "method": "Plane-wave PAW DFT. rev-vdW-DF2 made the structures and vibrations, from starts that learned potentials proposed, and r²SCAN+rVV10, optB88-vdW and RPBE are single points on those structures. optB88-vdW is close kin to rev-vdW-DF2, so their agreement shows little, and RPBE has no dispersion, so it binds large fragments too weakly. A star marks what is adsorbed. Each fragment is alone in its cell on a clean face, where a film that grows is crowded and rough. Energies are electronic, with no zero-point energy unless they say so. The slab is Ti24Si48, with its lowest 30 atoms held, in a cell of 1.36 nm² by 25 Å, with a dipole correction. Its k-mesh is 2×2 shifted for structures and 3×3 for energies, which are extrapolated from a Gaussian smearing of 0.2 eV. Each energy had a search for lower electronic states. rev-vdW-DF2's also tested for a magnet, and the other methods have spin only where it found one. Free molecules and solids were relaxed in rev-vdW-DF2 too, in cells and meshes of their own, and each method has one cutoff for them and the slab. Atoms count as bonded within 1.22 times the sum of their covalent radii plus 0.1 Å, and hollows of different stacking aren't told apart. Wavenumbers are with the slab held still, so by the reduced mass the stretch of a bond to one of its atoms is too low, by up to about half where that atom is much the lighter.", "search": "The learned potential PET-MAD relaxed 112 starts, which were made by docking it at random sites. It then tried 96 changes to the lowest. Another learned potential relaxed 144 more starts. DFT relaxed 5 of the proposed structures.", "known_errors": ["Against 9 binding energies of H, O and small molecules on Ru, Rh and Ir, derived from measurements, the mean absolute error was 0.33 eV (29% of the mean size) in rev-vdW-DF2, 0.49 (43%) in r²SCAN+rVV10, 0.33 (29%) in optB88-vdW and 0.29 (25%) in RPBE. In rev-vdW-DF2, all of them were too strong. RPBE's error is mostly that of NH₃ and two alkanes, which it binds too weakly or not at all. In rev-vdW-DF2, 7 differences between them of over 0.2 eV (0.61 on average) were 25% off, and 100% had the right sign. So rev-vdW-DF2 missed our pass mark (0.2 eV and 25%, with differences under 50% off and 85% right in sign). Trends between faces are barely tested. No measured case had a halogen, a precursor or a large ligand, or was on Mo or a compound.", "In all 26 whole reactions that were checked against tabulated enthalpies (of metal halides, carbonyls and RuO₄), all four methods put the way from the gaseous precursor to the film too far uphill, by a mean 1.6 to 1.9 eV a molecule (47% to 57% of the mean size). Their spread doesn't show this error, and how it's shared among the steps is unknown.", "A random 75 early fragments were searched again, about three times as hard and from another seed. In rev-vdW-DF2 that found a state over 0.1 eV lower (3% of a mean formation energy) in 6 of them, by at most 0.8 eV. The larger ones among them had had about 50 to 65 starts on PET-MAD, where later ones have 112."], "first_starts_that_became_something_else_on_PET-MAD": {"Ti(CH3CH(CH3)O)* + CH3C(CH3)O*": 2}, "formation_energy_eV": {"reaction": "Ti(solid) + 6 CH4(g) + 2 H2O(g) → Ti(CH3CH(CH3)O)(CH3C(CH3)O)* + 7.5 H2(g)", "rev-vdW-DF2": 1.38, "r²SCAN+rVV10": 1.81, "optB88-vdW": 1.14, "RPBE": 3.61, "range": "2.47 eV, 124% of their mean size (0.67 eV without RPBE)", "signs": "agree"}, "in_rev-vdW-DF2": {"bonded": "Ti to 3 Si and 2 Ti; C to 1 Si", "bonds_to_the_slab_Å": {"Ti1–Si(s)": [2.67, 2.71, 3.06], "Ti1–Ti(s)": [3.11, 3.16], "C17–Si(s)": [2.02]}, "own_bonds_Å": {"C2–C6": 1.52, "C6–C8": 1.52, "Ti1–O12": 1.8, "C6–O12": 1.42, "C13–C17": 1.52, "C17–C18": 1.52, "Ti1–O22": 1.81, "C17–O22": 1.42}, "bader_charge_e": 0.09, "bader_charges_e": {"Ti1": 1.66, "C2": 0.03, "C6": 0.51, "C8": 0.03, "O12": -1.1, "C13": 0.02, "C17": 0.0, "C18": 0.02, "O22": -1.09}, "work_function_eV": {"clean": 4.68, "with_it": 4.27}, "d_band_centre_of_the_bonded_atoms_when_clean_eV": 1.08, "largest_move_of_a_slab_atom_Å": 0.18, "wavenumbers_cm-1": "27 41 48 51 59 86 102 126 162 178 190 202 221 230 253 259 280 310 321 425 436 451 459 574 591 835 847 902 909 917 941 967 981 1073 1094 1119 1137 1144 1146 1304 1306 1336 1342 1353 1359 1410 1422 1423 1426 1428 1435 1442 1450 2790 2916 2919 2936 2939 2985 2988 3004 3007 3009 3010 3011 3017", "poses_and_their_eV_above_it_on_the_structures_mesh": [["Ti to 3 Si and 2 Ti; C to 1 Si", 0.0], ["Ti to 3 Si and 2 Ti; O to 1 Si; C to 1 Si", 0.03], ["Ti to 2 Si and 1 Ti; C to 1 Si", 0.11], ["Ti to 4 Si and 2 Ti; O to 1 Si; C to 1 Si", 0.12], ["Ti to 4 Si and 1 Ti; O to 1 Si; C to 1 Si", 0.53]], "structure_Å": "Ti1 0.00 0.00 1.15; C2 -3.19 -0.04 3.70; H3 -4.17 -0.42 4.01; H4 -3.33 0.93 3.22; H5 -2.56 0.09 4.60; C6 -2.53 -1.02 2.74; H7 -3.18 -1.13 1.85; C8 -2.30 -2.40 3.34; H9 -3.26 -2.85 3.64; H10 -1.82 -3.07 2.61; H11 -1.65 -2.33 4.23; O12 -1.29 -0.49 2.31; C13 2.74 2.44 2.79; H14 2.05 3.13 2.27; H15 3.74 2.90 2.81; H16 2.39 2.31 3.83; C17 2.78 1.09 2.09; C18 3.72 0.10 2.78; H19 3.42 -0.03 3.83; H20 4.76 0.48 2.76; H21 3.70 -0.88 2.28; O22 1.47 0.55 2.04; Ti(s) -0.83 -0.06 -1.84; Ti(s) 2.13 -0.77 -1.06; Si(s) 1.08 1.54 -0.75; Si(s) 0.51 -2.43 0.07; Si(s) -2.53 1.31 0.03; Si(s) 3.37 1.33 0.16"}, "run_times": ["a search for a fragment's poses with the learned potential PET-MAD (94 atoms): 1,505 s on 16 vCPUs (Intel Xeon).", "relaxations with a learned potential, and not DFT (94 atoms): 29 s on one shared H100.", "rev-vdW-DF2 relaxation of a slab, 6 runs (72 to 94 atoms): 25 to 293 s each on 16 vCPUs (AMD EPYC).", "rev-vdW-DF2 single point on a slab, with a search for lower electronic states, 4 runs (72 to 94 atoms): 14 to 507 s each on 16 vCPUs (AMD EPYC).", "r²SCAN+rVV10 single point on a slab, with a search for lower electronic states, 2 runs (72 to 94 atoms): 85 to 200 s each on 16 vCPUs (AMD EPYC, Intel Xeon).", "optB88-vdW single point on a slab, with a search for lower electronic states, 2 runs (72 to 94 atoms): 27 to 38 s each on 16 vCPUs (AMD EPYC).", "RPBE single point on a slab, with a search for lower electronic states, 2 runs (72 to 94 atoms): 19 to 32 s each on 16 vCPUs (AMD EPYC).", "rev-vdW-DF2 force constants of an adsorbate by finite differences in the DFT code, 4 runs (94 atoms): 490 to 693 s each on 16 vCPUs (AMD EPYC, Intel Xeon)."]}